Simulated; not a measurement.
{"material": "amorphous SiO₂/largely crystalline HfO₂ with an oxide layer of 50% Na and 50% Ti", "family": "dipole layers between amorphous silica and largely crystalline hafnia", "design": {"dopant": "Ti", "codopant": "Na", "share": 50}, "added_cations_1e14_per_cm2": {"Na": 3.63, "Ti": 3.63}, "method": "Learned potentials made this structure. NEP89 quenched the two films, and PET-MAD relaxed them, and then, with every mass set to 25 u, melted the middle of the stack at 5000 K, held it at 3200 K for 4.5 ps, cooled it to 1400 K in 9 ps and then to 100 K, and relaxed it. r²SCAN at 500 eV (PAW, Γ point, dipole correction) then relaxed it for up to 12 steps, towards 0.12 eV/Å. Atoms tagged 0 stayed where the potentials put them, and those tagged 2 moved as one body. The undoped stacks' and crystalline oxides' values were calculated beforehand in the DFT code, with the same PAW files. A threshold shift is the vacuum step of a blank, which is the same stack with a layer of HfO₂, less this stack's.", "check_against_measurements": "This method missed its check: for six elements, differences between mean shifts were 0.32 V off, where 0.25 was allowed and predicting no change gives 0.44. That supports a large change's direction, and not its size. The other quantities are unchecked. No measured shift was compared for Na. Measured with Ti alone, in other stacks: about +0.25 V for 1 nm of its oxide (Maeng et al., Applied Physics Letters 96, 082905, 2010).", "limits": "There is no silicon channel, gate metal or fixed charge, and the layer was put at the interface by hand. The potentials have no explicit long-range electrostatics. PET-MAD's energies favour large dipoles more than r²SCAN's do, so it probably exaggerates differences between layers. The slab's free faces can set its gap. The melt's height is fixed by an assumed volume for each oxide, which the added thickness mostly repeats.", "note": "This is one small glass. Its step scatters from glass to glass by 0.6 to 1.2 V, depending on the layer, so only the mean of many is a prediction. A state's shares are as the DFT code divides it among the atoms, and another division would give other shares.", "zero_of_the_shifts": "The blank only adds HfO₂ to HfO₂, which should shift nothing, yet its vacuum step lies 0.26 ± 0.05 V from that of the stack with no layer, for an unknown cause. So the zero of these shifts is unsure by about that much, and those from the blank were mostly more negative than the measured ones.", "threshold_shift_of_all_cells_V": {"mean": -0.97, "standard_error": 0.075, "cells": 127, "mean_from_the_stack_with_no_layer": -0.704}, "r2SCAN": {"vacuum_step_hafnia_less_silica_eV": 0.194, "slab_gap_eV": 2.794, "highest_filled_state_shares": {"O": 0.95, "Si": 0.0, "Hf": 0.05, "Na": 0.0, "Ti": 0.0}, "lowest_empty_state_shares": {"O": 0.21, "Si": 0.02, "Hf": 0.0, "Na": 0.0, "Ti": 0.77}, "threshold_shift_V": -1.484, "largest_force_left_eV_per_angstrom": 0.076, "dopants": {"Na": {"effective_coordination_number": 3.5, "oxygen_bond_angstrom": 2.361, "share_of_its_oxygens_on_Si": 0.58, "share_of_its_oxygens_on_Hf": 0.42}, "Ti": {"effective_coordination_number": 3.96, "oxygen_bond_angstrom": 1.844, "share_of_its_oxygens_on_Si": 0.44, "share_of_its_oxygens_on_Hf": 0.44}}, "Si_O_Si_bridges": 41, "oxygens_on_one_Si": 14, "O_O_bonds": 0}, "structure_from_the_learned_potentials": {"cell_angstrom": [10.5, 10.5, 29.0], "elements": "O Si O Si O O O Si Si Si Si O O O O O O O Si O O O O O O O O Si Si O O O Si Si Si Si O O O O O Si O Si Si O O Si O O O Si Si Si O O Si O O O O O O O O O O Si Si O O Si O O O Hf Hf O O O O Hf Hf O O Hf O O O Hf Hf O Hf O O O O O O Hf Hf Hf O Hf Hf O O O O O O O O O Hf Hf Hf O O O O Hf Hf O O O Hf O O Hf O Hf Hf O Hf O O O O Hf O O O O O O O Na O O Ti Ti Ti Na O O O Na Na O O Ti", "tags": "000111001000100001110011001000101100001100001110000111111100111110111110122111221122221221111121112222111211111111122221222222111121212122122222111111111111111111", "positions_angstrom": [[5.39, 8.342, 6.027], [2.246, 3.444, 6.111], [2.34, 6.485, 8.095], [3.594, 8.83, 11.189], [9.135, 5.218, 10.935], [7.136, 0.144, 13.212], [1.194, 2.421, 5.394], [0.856, 8.887, 6.61], [7.859, 4.389, 10.262], [4.861, 2.137, 6.726], [2.404, 6.354, 6.466], [0.125, 1.775, 7.719], [9.65, 9.577, 10.541], [1.341, 10.381, 6.172], [5.27, 7.155, 8.343], [6.27, 3.005, 6.738], [5.158, 4.375, 8.586], [3.036, 3.864, 9.971], [2.18, 1.015, 11.177], [0.949, 5.68, 17.504], [3.773, 2.955, 5.819], [7.704, 4.504, 8.621], [9.336, 1.266, 12.147], [4.124, 4.419, 12.282], [3.962, 6.274, 6.097], [1.108, 8.76, 8.207], [2.502, 8.098, 10.265], [6.443, 4.4, 7.59], [5.823, 9.786, 6.641], [7.312, 9.922, 6.052], [7.301, 0.254, 10.473], [1.628, 7.661, 5.871], [1.46, 2.646, 16.186], [5.576, 3.763, 11.779], [0.986, 2.712, 8.699], [5.941, 8.342, 9.198], [6.418, 5.698, 6.598], [5.719, 9.681, 8.27], [3.465, 10.484, 11.112], [9.581, 9.366, 13.125], [4.353, 1.982, 8.277], [0.433, 1.247, 6.215], [5.031, 0.62, 6.167], [8.786, 10.09, 6.605], [10.053, 10.341, 11.923], [5.087, 8.457, 10.615], [3.425, 8.29, 12.73], [1.553, 7.498, 9.109], [9.752, 8.802, 6.342], [9.444, 0.815, 5.753], [1.853, 4.984, 5.776], [2.726, 3.874, 11.574], [0.192, 5.09, 10.444], [2.67, 7.942, 14.239], [1.133, 0.065, 11.94], [2.564, 2.326, 12.086], [8.202, 9.736, 14.025], [5.168, 2.674, 10.622], [0.121, 3.906, 9.346], [8.699, 10.322, 8.22], [7.526, 8.297, 9.537], [6.528, 4.935, 11.114], [6.442, 2.849, 12.77], [0.456, 6.581, 9.867], [1.59, 1.629, 9.796], [2.088, 3.343, 7.71], [1.317, 4.727, 11.609], [8.292, 9.764, 9.667], [4.37, 3.199, 9.314], [8.011, 2.846, 10.595], [1.084, 1.269, 15.53], [5.295, 6.881, 6.741], [6.788, 8.085, 17.135], [7.783, 0.583, 23.602], [7.455, 9.333, 21.789], [5.034, 5.662, 19.518], [8.155, 1.156, 16.967], [0.513, 7.595, 19.811], [10.224, 0.588, 23.552], [4.927, 9.34, 21.593], [3.968, 7.584, 15.148], [2.421, 4.32, 18.189], [1.093, 4.083, 22.078], [2.532, 4.082, 23.604], [4.974, 7.588, 23.551], [8.929, 5.833, 23.178], [8.13, 3.094, 16.505], [7.783, 4.083, 23.607], [2.206, 2.333, 21.79], [10.198, 2.42, 19.417], [8.198, 7.058, 16.083], [5.474, 2.088, 15.132], [7.577, 4.064, 18.2], [6.136, 0.535, 19.958], [2.533, 0.582, 23.604], [8.747, 5.89, 17.772], [8.357, 2.0, 18.825], [0.659, 0.674, 19.977], [7.455, 2.335, 21.791], [3.678, 5.833, 23.179], [3.679, 9.332, 23.178], [6.343, 4.085, 22.079], [9.435, 5.759, 14.917], [10.225, 5.817, 19.201], [10.343, 9.458, 19.271], [2.205, 9.333, 21.79], [3.743, 3.922, 19.597], [6.041, 7.47, 19.921], [8.857, 0.047, 15.287], [1.048, 4.234, 19.818], [9.982, 8.046, 16.184], [6.277, 4.044, 19.983], [0.786, 2.851, 17.701], [3.763, 0.116, 16.152], [5.018, 2.193, 19.554], [1.092, 0.583, 22.079], [8.929, 2.334, 23.18], [10.224, 4.089, 23.548], [10.178, 2.34, 21.594], [6.422, 6.139, 15.373], [7.784, 7.583, 23.603], [1.093, 7.584, 22.076], [8.928, 9.333, 23.178], [2.533, 7.582, 23.602], [10.177, 9.342, 21.592], [10.177, 5.842, 21.593], [6.458, 9.233, 18.89], [9.887, 0.286, 17.626], [8.416, 9.147, 19.113], [0.381, 9.863, 15.983], [2.205, 5.832, 21.789], [5.135, 6.965, 16.691], [6.343, 7.583, 22.078], [4.483, 8.652, 18.027], [6.342, 0.583, 22.077], [6.156, 5.526, 17.89], [7.456, 5.832, 21.792], [10.224, 7.588, 23.549], [3.673, 5.96, 17.958], [3.678, 2.332, 23.18], [4.928, 2.339, 21.595], [4.973, 4.087, 23.551], [4.974, 0.585, 23.55], [4.927, 5.842, 21.594], [1.084, 4.005, 15.348], [1.488, 9.42, 17.721], [1.794, 9.19, 14.696], [5.73, 7.337, 13.493], [7.685, 8.261, 14.374], [6.385, 0.307, 17.253], [0.579, 5.761, 15.563], [3.268, 9.958, 17.723], [4.862, 1.612, 16.603], [9.583, 7.023, 12.972], [3.697, 0.992, 18.654], [9.06, 4.199, 19.609], [3.035, 2.965, 16.692], [6.847, 3.885, 14.843], [4.767, 0.691, 13.594], [5.767, 2.815, 17.813], [1.641, 6.65, 14.289], [7.566, 1.5, 11.795]]}, "structure_after_r2SCAN": {"cell_angstrom": [10.5, 10.5, 29.0], "elements": "O Si O Si O O O Si Si Si Si O O O O O O O Si O O O O O O O O Si Si O O O Si Si Si Si O O O O O Si O Si Si O O Si O O O Si Si Si O O Si O O O O O O O O O O Si Si O O Si O O O Hf Hf O O O O Hf Hf O O Hf O O O Hf Hf O Hf O O O O O O Hf Hf Hf O Hf Hf O O O O O O O O O Hf Hf Hf O O O O Hf Hf O O O Hf O O Hf O Hf Hf O Hf O O O O Hf O O O O O O O Na O O Ti Ti Ti Na O O O Na Na O O Ti", "tags": "000111001000100001110011001000101100001100001110000111111100111110111110122111221122221221111121112222111211111111122221222222111121212122122222111111111111111111", "positions_angstrom": [[5.39, 8.342, 6.027], [2.246, 3.444, 6.111], [2.34, 6.485, 8.095], [3.596, 8.848, 11.17], [9.131, 5.213, 10.926], [7.139, 0.186, 13.195], [1.194, 2.421, 5.394], [0.856, 8.887, 6.61], [7.856, 4.387, 10.261], [4.861, 2.137, 6.726], [2.404, 6.354, 6.466], [0.125, 1.775, 7.719], [9.652, 9.582, 10.53], [1.341, 10.381, 6.172], [5.27, 7.155, 8.343], [6.27, 3.005, 6.738], [5.158, 4.375, 8.586], [3.038, 3.865, 9.967], [2.188, 1.026, 11.167], [0.945, 5.752, 17.452], [3.773, 2.955, 5.819], [7.704, 4.504, 8.621], [9.334, 1.292, 12.093], [4.126, 4.423, 12.271], [3.962, 6.274, 6.097], [1.108, 8.76, 8.207], [2.505, 8.097, 10.256], [6.443, 4.4, 7.59], [5.823, 9.786, 6.641], [7.312, 9.922, 6.052], [7.292, 0.254, 10.465], [1.628, 7.661, 5.871], [1.477, 2.701, 16.149], [5.58, 3.771, 11.774], [0.986, 2.712, 8.699], [5.941, 8.342, 9.198], [6.418, 5.698, 6.598], [5.719, 9.681, 8.27], [3.463, 10.494, 11.064], [9.59, 9.415, 13.116], [4.353, 1.982, 8.277], [0.433, 1.247, 6.215], [5.031, 0.62, 6.167], [8.786, 10.09, 6.605], [10.055, 10.368, 11.9], [5.087, 8.464, 10.602], [3.439, 8.324, 12.708], [1.553, 7.498, 9.109], [9.752, 8.802, 6.342], [9.444, 0.815, 5.753], [1.853, 4.984, 5.776], [2.726, 3.886, 11.572], [0.186, 5.093, 10.442], [2.676, 7.976, 14.215], [1.136, 0.075, 11.913], [2.547, 2.339, 12.072], [8.211, 9.784, 14.015], [5.17, 2.674, 10.623], [0.121, 3.906, 9.346], [8.699, 10.322, 8.22], [7.526, 8.3, 9.524], [6.518, 4.941, 11.084], [6.48, 2.887, 12.751], [0.45, 6.58, 9.848], [1.6, 1.632, 9.778], [2.088, 3.343, 7.71], [1.319, 4.742, 11.597], [8.287, 9.768, 9.671], [4.372, 3.198, 9.319], [8.007, 2.842, 10.561], [1.094, 1.331, 15.48], [5.295, 6.881, 6.741], [6.802, 8.157, 17.102], [7.791, 0.674, 23.56], [7.463, 9.424, 21.747], [5.036, 5.731, 19.484], [8.177, 1.238, 16.942], [0.53, 7.68, 19.759], [10.232, 0.678, 23.509], [4.934, 9.43, 21.551], [3.979, 7.607, 15.106], [2.432, 4.399, 18.132], [1.1, 4.173, 22.036], [2.54, 4.172, 23.562], [4.981, 7.678, 23.509], [8.937, 5.924, 23.136], [8.152, 3.178, 16.477], [7.791, 4.173, 23.564], [2.214, 2.423, 21.748], [10.223, 2.518, 19.394], [8.206, 7.114, 16.074], [5.479, 2.206, 15.078], [7.595, 4.14, 18.175], [6.15, 0.624, 19.907], [2.541, 0.672, 23.562], [8.751, 5.979, 17.758], [8.392, 2.08, 18.785], [0.669, 0.763, 19.928], [7.463, 2.425, 21.749], [3.685, 5.923, 23.137], [3.686, 9.422, 23.136], [6.35, 4.175, 22.037], [9.438, 5.784, 14.92], [10.234, 5.902, 19.182], [10.356, 9.545, 19.243], [2.213, 9.424, 21.747], [3.747, 3.99, 19.528], [6.053, 7.547, 19.864], [8.864, 0.126, 15.246], [1.064, 4.325, 19.764], [9.985, 8.113, 16.093], [6.281, 4.124, 19.939], [0.8, 2.917, 17.656], [3.833, 0.19, 16.068], [5.015, 2.263, 19.516], [1.1, 0.674, 22.036], [8.937, 2.424, 23.137], [10.232, 4.179, 23.506], [10.186, 2.431, 21.552], [6.449, 6.2, 15.354], [7.792, 7.673, 23.561], [1.101, 7.674, 22.034], [8.936, 9.423, 23.136], [2.541, 7.672, 23.56], [10.185, 9.433, 21.55], [10.184, 5.932, 21.55], [6.467, 9.31, 18.862], [9.898, 0.321, 17.574], [8.425, 9.239, 19.08], [0.395, 9.924, 15.952], [2.213, 5.922, 21.747], [5.154, 7.032, 16.675], [6.35, 7.674, 22.036], [4.5, 8.732, 17.971], [6.35, 0.673, 22.035], [6.159, 5.591, 17.853], [7.463, 5.923, 21.75], [10.232, 7.679, 23.507], [3.676, 6.044, 17.924], [3.686, 2.423, 23.138], [4.936, 2.429, 21.553], [4.981, 4.178, 23.509], [4.982, 0.675, 23.508], [4.934, 5.932, 21.552], [1.112, 4.06, 15.304], [1.511, 9.496, 17.661], [1.842, 9.251, 14.67], [5.75, 7.355, 13.502], [7.688, 8.31, 14.34], [6.416, 0.384, 17.191], [0.588, 5.799, 15.542], [3.294, 10.033, 17.638], [4.889, 1.71, 16.556], [9.7, 7.116, 13.071], [3.721, 1.055, 18.579], [9.076, 4.28, 19.578], [3.051, 3.02, 16.65], [6.917, 3.968, 14.801], [4.776, 0.502, 13.814], [5.79, 2.871, 17.786], [1.625, 6.71, 14.226], [7.548, 1.513, 11.792]]}, "run_times": ["melt and quench of 2 cells with the learned potential PET-MAD, 64 runs (162 atoms): 1,758 to 5,861 s each on 4 vCPUs (AMD EPYC, Intel Xeon).", "r²SCAN relaxation, 127 runs (162 atoms): 90 to 885 s each on 16 vCPUs (AMD EPYC, Intel Xeon).", "HSE06 single point, 4 runs (162 atoms): 445 to 780 s each on 16 vCPUs (AMD EPYC, Intel Xeon)."]}